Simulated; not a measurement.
{"material": "amorphous Hf₀.₆La₀.₄O₁.₈ on GaN", "family": "amorphous insulators on GaN and silicon carbide", "design": {"channel": "GaN", "host": "Hf", "guest": "La", "share": 0.4, "nitrogen": 0}, "what": "one periodic stack of amorphous Hf₀.₆La₀.₄O₁.₈ and GaN(0001), with two interfaces", "formula": "Ga120Hf21La14H18N120O72", "method": "Quenched from the melt with the learned potential PET-MAD, and partly relaxed in r²SCAN with the channel's inner planes held. The barriers use this stack's line-up, HSE06 edges for the channel, and dielectric-dependent PBE0 edges for the vibrating glass. The channel is two mirrored halves, whose backs are capped with hydrogen and face each other across a gap.", "check_against_measurements": {"summary": "Barriers for holes were compared with 18 photoemission values from three groups, mostly of simple oxides on GaN. A change of insulator within one group's values was 0.63 eV off, against 1.03 eV for predicting no change, but among the metal oxides alone it was hardly better than predicting no change. Barriers for electrons failed the same check (1.6 eV off, no better than no change), and oxynitrides, the interface's own dipole and the other properties are unchecked.", "properties": {"barrier for holes": {"bar": "missed, with an error in a change of 0.63 eV, where 0.5 was allowed and predicting no change gives 1.03", "least_change_taken_as_resolved": "0.65 eV"}}, "failed": {"barrier for electrons": "an error in a change of 1.63 eV, against a bar of 0.50 and 1.60 for predicting no change"}}, "known_limit": "Against 12 measured cases on GaN and SiC, ten of this method's conduction edges were within about 0.8 eV, as often high as low. MgO's was about 3 eV too low, and that of an oxide of Al and Ti 1.5 eV too high. So a change in the barrier for electrons between insulators was no better than predicting none.", "caveats": ["By our own rule, a cell is partly crystallised if its cations' strongest Bragg peak is over half a perfect crystal's. Glassy ones have 0.15 to 0.4 of it, and some lie between.", "The hybrid's gaps of these glasses can miss those of real films by about 2 eV either way. Silica's is 9.9 eV against a measured 8.9 (Afanas'ev and Stesmans, 2000), and MgO's barriers on GaN are 2.3 eV for holes and 0.1 for electrons, against a measured 1.2 and 2.8 (Supardan and colleagues, 2019)."], "against_photoemission": "This very pair wasn't compared. In the check's HfO₂ on GaN, the barrier for holes is 0.31 eV above the median of 2 series of measurements (whose values span 1.3 eV). This design may miss by another amount.", "quench_ps": 13.8, "partly_crystallised": false, "strongest_bragg_peak_of_the_cations": 0.31, "barriers_ev": {"electrons": 2.432, "holes": 0.246}, "r2scan_gap_at_one_k_point_ev": 2.113, "largest_force_left_ev_angstrom": 0.157, "structure_from_learned_potential": {"lattice_angstrom": [[9.567, 5.524, 0.0], [-9.567, 5.524, 0.0], [0.0, 0.0, 45.782]], "sites_fractional": [["Ga", 0.0005, 0.502, 0.6116], ["Ga", 0.1647, 0.8319, 0.6147], ["Ga", 0.9958, 0.9938, 0.6132], ["Ga", 0.1662, 0.3347, 0.6035], ["Ga", 0.3317, 0.67, 0.6083], ["Ga", 0.3349, 0.1707, 0.6145], ["Ga", 0.4987, 0.5021, 0.6128], ["Ga", 0.6602, 0.8282, 0.615], ["Ga", 0.5038, 0.0026, 0.6136], ["Ga", 0.6645, 0.3372, 0.6108], ["Ga", 0.8364, 0.6648, 0.6162], ["Ga", 0.8313, 0.1707, 0.6142], ["N", 0.164, 0.6686, 0.5974], ["N", 0.3333, 0.0021, 0.601], ["N", 0.1653, 0.1656, 0.5993], ["N", 0.3336, 0.5011, 0.5971], ["N", 0.5024, 0.8361, 0.5981], ["N", 0.495, 0.3353, 0.5982], ["N", 0.6681, 0.6672, 0.6007], ["N", 0.8283, 0.9989, 0.6011], ["N", 0.6671, 0.1704, 0.5986], ["N", 0.8347, 0.5014, 0.5983], ["N", 0.0001, 0.8313, 0.5991], ["N", 0.9979, 0.3324, 0.5983], ["Ga", 0.1655, 0.6676, 0.5554], ["Ga", 0.3331, 0.9997, 0.5572], ["Ga", 0.1667, 0.1638, 0.5554], ["Ga", 0.3357, 0.5016, 0.5542], ["Ga", 0.502, 0.8351, 0.5557], ["Ga", 0.499, 0.3333, 0.5559], ["Ga", 0.6682, 0.6675, 0.5571], ["Ga", 0.8322, 0.9995, 0.5572], ["Ga", 0.6665, 0.167, 0.5561], ["Ga", 0.8334, 0.5012, 0.5561], ["Ga", 0.9999, 0.8319, 0.5567], ["Ga", 0.9971, 0.3331, 0.5549], ["N", 0.0, 0.5, 0.5421], ["N", 0.1667, 0.8333, 0.5421], ["N", 0.0, 0.0, 0.5421], ["N", 0.1667, 0.3333, 0.5421], ["N", 0.3333, 0.6667, 0.5421], ["N", 0.3333, 0.1667, 0.5421], ["N", 0.5, 0.5, 0.5421], ["N", 0.6667, 0.8333, 0.5421], ["N", 0.5, 0.0, 0.5421], ["N", 0.6667, 0.3333, 0.5421], ["N", 0.8333, 0.6667, 0.5421], ["N", 0.8333, 0.1667, 0.5421], ["Ga", 0.0, 0.5, 0.4994], ["Ga", 0.1667, 0.8333, 0.4994], ["Ga", 0.0, 0.0, 0.4994], ["Ga", 0.1667, 0.3333, 0.4994], ["Ga", 0.3333, 0.6667, 0.4994], ["Ga", 0.3333, 0.1667, 0.4994], ["Ga", 0.5, 0.5, 0.4994], ["Ga", 0.6667, 0.8333, 0.4994], ["Ga", 0.5, 0.0, 0.4994], ["Ga", 0.6667, 0.3333, 0.4994], ["Ga", 0.8333, 0.6667, 0.4994], ["Ga", 0.8333, 0.1667, 0.4994], ["N", 0.1667, 0.6667, 0.4854], ["N", 0.3333, 1.0, 0.4854], ["N", 0.1667, 0.1667, 0.4854], ["N", 0.3333, 0.5, 0.4854], ["N", 0.5, 0.8333, 0.4854], ["N", 0.5, 0.3333, 0.4854], ["N", 0.6667, 0.6667, 0.4854], ["N", 0.8333, 1.0, 0.4854], ["N", 0.6667, 0.1667, 0.4854], ["N", 0.8333, 0.5, 0.4854], ["N", 0.0, 0.8333, 0.4854], ["N", 1.0, 0.3333, 0.4854], ["Ga", 0.1667, 0.6667, 0.4427], ["Ga", 0.3333, 1.0, 0.4427], ["Ga", 0.1667, 0.1667, 0.4427], ["Ga", 0.3333, 0.5, 0.4427], ["Ga", 0.5, 0.8333, 0.4427], ["Ga", 0.5, 0.3333, 0.4427], ["Ga", 0.6667, 0.6667, 0.4427], ["Ga", 0.8333, 1.0, 0.4427], ["Ga", 0.6667, 0.1667, 0.4427], ["Ga", 0.8333, 0.5, 0.4427], ["Ga", 0.0, 0.8333, 0.4427], ["Ga", 1.0, 0.3333, 0.4427], ["N", 0.0, 0.5, 0.4287], ["N", 0.1667, 0.8333, 0.4287], ["N", 0.0, 0.0, 0.4287], ["N", 0.1667, 0.3333, 0.4287], ["N", 0.3333, 0.6667, 0.4287], ["N", 0.3333, 0.1667, 0.4287], ["N", 0.5, 0.5, 0.4287], ["N", 0.6667, 0.8333, 0.4287], ["N", 0.5, 0.0, 0.4287], ["N", 0.6667, 0.3333, 0.4287], ["N", 0.8333, 0.6667, 0.4287], ["N", 0.8333, 0.1667, 0.4287], ["Ga", 0.0, 0.5, 0.3859], ["Ga", 0.1667, 0.8333, 0.3859], ["Ga", 0.0, 0.0, 0.3859], ["Ga", 0.1667, 0.3333, 0.3859], ["Ga", 0.3333, 0.6667, 0.3859], ["Ga", 0.3333, 0.1667, 0.3859], ["Ga", 0.5, 0.5, 0.3859], ["Ga", 0.6667, 0.8333, 0.3859], ["Ga", 0.5, 0.0, 0.3859], ["Ga", 0.6667, 0.3333, 0.3859], ["Ga", 0.8333, 0.6667, 0.3859], ["Ga", 0.8333, 0.1667, 0.3859], ["N", 0.1667, 0.6667, 0.372], ["N", 0.3333, 1.0, 0.372], ["N", 0.1667, 0.1667, 0.372], ["N", 0.3333, 0.5, 0.372], ["N", 0.5, 0.8333, 0.372], ["N", 0.5, 0.3333, 0.372], ["N", 0.6667, 0.6667, 0.372], ["N", 0.8333, 1.0, 0.372], ["N", 0.6667, 0.1667, 0.372], ["N", 0.8333, 0.5, 0.372], ["N", 0.0, 0.8333, 0.372], ["N", 1.0, 0.3333, 0.372], ["H", 0.3333, 1.0, 0.3497], ["H", 0.1667, 0.1667, 0.3497], ["H", 0.3333, 0.5, 0.3497], ["H", 0.5, 0.8333, 0.3497], ["H", 0.6667, 0.6667, 0.3497], ["H", 0.6667, 0.1667, 0.3497], ["H", 0.8333, 0.5, 0.3497], ["H", 0.0, 0.8333, 0.3497], ["H", 1.0, 0.3333, 0.3497], ["Ga", 0.9986, 0.4955, 0.0007], ["Ga", 0.1701, 0.8325, 0.9993], ["Ga", 0.0016, 0.995, 0.0018], ["Ga", 0.1684, 0.3311, 0.008], ["Ga", 0.3387, 0.6674, 0.0001], ["Ga", 0.3326, 0.1617, 0.9965], ["Ga", 0.5031, 0.4967, 0.9993], ["Ga", 0.6706, 0.8347, 0.0014], ["Ga", 0.503, 0.9994, 0.9986], ["Ga", 0.6667, 0.3294, 0.9994], ["Ga", 0.8364, 0.6629, 0.0009], ["Ga", 0.8339, 0.1614, 0.0029], ["N", 0.1675, 0.6638, 0.0132], ["N", 0.3342, 0.9991, 0.0131], ["N", 0.1697, 0.1643, 0.014], ["N", 0.3368, 0.4986, 0.0137], ["N", 0.5038, 0.834, 0.0145], ["N", 0.4979, 0.3273, 0.0126], ["N", 0.6685, 0.6642, 0.014], ["N", 0.8381, 0.9983, 0.0158], ["N", 0.6678, 0.1647, 0.0143], ["N", 0.8317, 0.495, 0.0145], ["N", 0.0032, 0.8292, 0.0143], ["N", 0.0015, 0.3315, 0.0151], ["Ga", 0.1669, 0.6669, 0.0563], ["Ga", 0.3338, 0.0002, 0.056], ["Ga", 0.1678, 0.1646, 0.0575], ["Ga", 0.3361, 0.5022, 0.0575], ["Ga", 0.501, 0.8345, 0.0568], ["Ga", 0.4995, 0.3319, 0.0558], ["Ga", 0.6671, 0.6665, 0.0567], ["Ga", 0.8337, 0.9993, 0.0577], ["Ga", 0.6656, 0.1661, 0.0568], ["Ga", 0.8324, 0.4991, 0.0569], ["Ga", 0.0006, 0.8321, 0.057], ["Ga", 0.9988, 0.3335, 0.0582], ["N", 0.0, 0.5, 0.0707], ["N", 0.1667, 0.8333, 0.0707], ["N", 0.0, 0.0, 0.0707], ["N", 0.1667, 0.3333, 0.0707], ["N", 0.3333, 0.6667, 0.0707], ["N", 0.3333, 0.1667, 0.0707], ["N", 0.5, 0.5, 0.0707], ["N", 0.6667, 0.8333, 0.0707], ["N", 0.5, 0.0, 0.0707], ["N", 0.6667, 0.3333, 0.0707], ["N", 0.8333, 0.6667, 0.0707], ["N", 0.8333, 0.1667, 0.0707], ["Ga", 0.0, 0.5, 0.1135], ["Ga", 0.1667, 0.8333, 0.1135], ["Ga", 0.0, 0.0, 0.1135], ["Ga", 0.1667, 0.3333, 0.1135], ["Ga", 0.3333, 0.6667, 0.1135], ["Ga", 0.3333, 0.1667, 0.1135], ["Ga", 0.5, 0.5, 0.1135], ["Ga", 0.6667, 0.8333, 0.1135], ["Ga", 0.5, 0.0, 0.1135], ["Ga", 0.6667, 0.3333, 0.1135], ["Ga", 0.8333, 0.6667, 0.1135], ["Ga", 0.8333, 0.1667, 0.1135], ["N", 0.1667, 0.6667, 0.1274], ["N", 0.3333, 1.0, 0.1274], ["N", 0.1667, 0.1667, 0.1274], ["N", 0.3333, 0.5, 0.1274], ["N", 0.5, 0.8333, 0.1274], ["N", 0.5, 0.3333, 0.1274], ["N", 0.6667, 0.6667, 0.1274], ["N", 0.8333, 1.0, 0.1274], ["N", 0.6667, 0.1667, 0.1274], ["N", 0.8333, 0.5, 0.1274], ["N", 0.0, 0.8333, 0.1274], ["N", 1.0, 0.3333, 0.1274], ["Ga", 0.1667, 0.6667, 0.1702], ["Ga", 0.3333, 1.0, 0.1702], ["Ga", 0.1667, 0.1667, 0.1702], ["Ga", 0.3333, 0.5, 0.1702], ["Ga", 0.5, 0.8333, 0.1702], ["Ga", 0.5, 0.3333, 0.1702], ["Ga", 0.6667, 0.6667, 0.1702], ["Ga", 0.8333, 1.0, 0.1702], ["Ga", 0.6667, 0.1667, 0.1702], ["Ga", 0.8333, 0.5, 0.1702], ["Ga", 0.0, 0.8333, 0.1702], ["Ga", 1.0, 0.3333, 0.1702], ["N", 0.0, 0.5, 0.1842], ["N", 0.1667, 0.8333, 0.1842], ["N", 0.0, 0.0, 0.1842], ["N", 0.1667, 0.3333, 0.1842], ["N", 0.3333, 0.6667, 0.1842], ["N", 0.3333, 0.1667, 0.1842], ["N", 0.5, 0.5, 0.1842], ["N", 0.6667, 0.8333, 0.1842], ["N", 0.5, 0.0, 0.1842], ["N", 0.6667, 0.3333, 0.1842], ["N", 0.8333, 0.6667, 0.1842], ["N", 0.8333, 0.1667, 0.1842], ["Ga", 0.0, 0.5, 0.2269], ["Ga", 0.1667, 0.8333, 0.2269], ["Ga", 0.0, 0.0, 0.2269], ["Ga", 0.1667, 0.3333, 0.2269], ["Ga", 0.3333, 0.6667, 0.2269], ["Ga", 0.3333, 0.1667, 0.2269], ["Ga", 0.5, 0.5, 0.2269], ["Ga", 0.6667, 0.8333, 0.2269], ["Ga", 0.5, 0.0, 0.2269], ["Ga", 0.6667, 0.3333, 0.2269], ["Ga", 0.8333, 0.6667, 0.2269], ["Ga", 0.8333, 0.1667, 0.2269], ["N", 0.1667, 0.6667, 0.2409], ["N", 0.3333, 1.0, 0.2409], ["N", 0.1667, 0.1667, 0.2409], ["N", 0.3333, 0.5, 0.2409], ["N", 0.5, 0.8333, 0.2409], ["N", 0.5, 0.3333, 0.2409], ["N", 0.6667, 0.6667, 0.2409], ["N", 0.8333, 1.0, 0.2409], ["N", 0.6667, 0.1667, 0.2409], ["N", 0.8333, 0.5, 0.2409], ["N", 0.0, 0.8333, 0.2409], ["N", 1.0, 0.3333, 0.2409], ["H", 0.3333, 1.0, 0.2632], ["H", 0.1667, 0.1667, 0.2632], ["H", 0.3333, 0.5, 0.2632], ["H", 0.5, 0.8333, 0.2632], ["H", 0.6667, 0.6667, 0.2632], ["H", 0.6667, 0.1667, 0.2632], ["H", 0.8333, 0.5, 0.2632], ["H", 0.0, 0.8333, 0.2632], ["H", 1.0, 0.3333, 0.2632], ["O", 0.8448, 0.1569, 0.9628], ["O", 0.6291, 0.8138, 0.6578], ["O", 0.4917, 0.9915, 0.959], ["O", 0.2837, 0.485, 0.8247], ["O", 0.8173, 0.3103, 0.731], ["O", 0.7764, 0.6771, 0.8187], ["O", 0.7091, 0.8479, 0.962], ["La", 0.3409, 0.9692, 0.8457], ["Hf", 0.7208, 0.0843, 0.8111], ["O", 0.6526, 0.3691, 0.6494], ["La", 0.5008, 0.2954, 0.9226], ["La", 0.4223, 0.8306, 0.7478], ["Hf", 0.9949, 0.0826, 0.8132], ["O", 0.3151, 0.0451, 0.9002], ["O", 0.2321, 0.7159, 0.8415], ["O", 0.1944, 0.5542, 0.7561], ["O", 0.377, 0.3544, 0.7111], ["O", 0.6627, 0.5204, 0.7041], ["O", 0.0252, 0.921, 0.8038], ["O", 0.0157, 0.4957, 0.6515], ["O", 0.0276, 0.3849, 0.8673], ["Hf", 0.5569, 0.4994, 0.7421], ["O", 0.3981, 0.7419, 0.793], ["La", 0.8679, 0.1067, 0.7436], ["O", 0.1729, 0.8306, 0.9573], ["O", 0.8209, 0.5099, 0.8551], ["O", 0.6344, 0.0799, 0.7731], ["La", 0.5427, 0.658, 0.8133], ["Hf", 0.6988, 0.0105, 0.6759], ["O", 0.633, 0.0259, 0.715], ["Hf", 0.1697, 0.646, 0.676], ["O", 0.0517, 0.0755, 0.9089], ["O", 0.2337, 0.4983, 0.6916], ["O", 0.52, 0.4328, 0.8203], ["O", 0.0047, 0.5281, 0.7952], ["O", 0.8311, 0.1871, 0.6547], ["O", 0.3128, 0.1511, 0.9561], ["Hf", 0.8766, 0.0164, 0.9368], ["La", 0.659, 0.9425, 0.8791], ["Hf", 0.3202, 0.3014, 0.8115], ["Hf", 0.208, 0.5981, 0.8067], ["O", 0.1787, 0.8145, 0.6551], ["O", 0.343, 0.1966, 0.6553], ["O", 0.6024, 0.7275, 0.8608], ["O", 0.0124, 0.9927, 0.6523], ["O", 0.5933, 0.35, 0.76], ["O", 0.1803, 0.667, 0.9146], ["O", 0.4016, 0.033, 0.7383], ["La", 0.9219, 0.8252, 0.691], ["O", 0.4741, 0.5085, 0.6538], ["O", 0.0885, 0.2577, 0.7264], ["Hf", 0.0628, 0.2265, 0.879], ["O", 0.6655, 0.3094, 0.9587], ["O", 0.8645, 0.0132, 0.6961], ["O", 0.6471, 0.6717, 0.7656], ["Hf", 0.1585, 0.9902, 0.9277], ["O", 0.6574, 0.5446, 0.9067], ["Hf", 0.6086, 0.196, 0.7399], ["La", 0.3592, 0.0072, 0.6855], ["O", 0.8558, 0.6658, 0.6554], ["O", 0.3245, 0.6608, 0.6475], ["O", 0.7726, 0.8453, 0.9108], ["O", 0.1545, 0.1982, 0.8427], ["La", 0.8034, 0.7017, 0.8695], ["O", 0.5244, 0.5035, 0.9593], ["O", 0.9698, 0.4701, 0.9612], ["La", 0.1909, 0.0195, 0.7588], ["O", 0.8444, 0.6582, 0.9598], ["O", 0.8732, 0.0781, 0.8492], ["O", 0.9413, 0.9213, 0.7463], ["O", 0.865, 0.6269, 0.7627], ["O", 0.9166, 0.1922, 0.793], ["Hf", 0.0083, 0.642, 0.9321], ["O", 0.0123, 0.7993, 0.9092], ["O", 0.1789, 0.7934, 0.762], ["O", 0.5627, 0.2354, 0.6989], ["Hf", 0.5108, 0.3684, 0.6779], ["O", 0.0269, 0.613, 0.7079], ["La", 0.8239, 0.4105, 0.6844], ["Hf", 0.6867, 0.6668, 0.9402], ["O", 0.4662, 0.6242, 0.7225], ["O", 0.5509, 0.976, 0.8385], ["Hf", 0.4425, 0.6456, 0.6792], ["O", 0.7733, 0.924, 0.7981], ["Hf", 0.2579, 0.4391, 0.7344], ["La", 0.28, 0.5823, 0.8792], ["O", 0.0143, 0.9956, 0.9617], ["O", 0.3583, 0.6796, 0.9609], ["Hf", 0.8329, 0.3534, 0.8694], ["O", 0.4464, 0.8191, 0.9005], ["O", 0.345, 0.1295, 0.8148], ["O", 0.8743, 0.1678, 0.9085], ["O", 0.7428, 0.2573, 0.8314], ["Hf", 0.0308, 0.6054, 0.7538], ["La", 0.7439, 0.4557, 0.8056], ["Hf", 0.8148, 0.2944, 0.9361], ["O", 0.8971, 0.4667, 0.9095], ["Hf", 0.3566, 0.822, 0.9371], ["O", 0.3781, 0.4288, 0.7684], ["Hf", 0.8493, 0.7906, 0.7801], ["La", 0.1281, 0.1846, 0.6816], ["O", 0.3571, 0.7803, 0.6977], ["O", 0.6744, 0.2373, 0.9005], ["O", 0.2417, 0.3711, 0.8946], ["O", 0.5325, 0.0103, 0.6531], ["O", 0.1566, 0.1871, 0.784], ["O", 0.1581, 0.014, 0.7049]]}, "structure_after_r2scan": {"lattice_angstrom": [[9.567, 5.524, 0.0], [-9.567, 5.524, 0.0], [0.0, 0.0, 45.782]], "sites_fractional": [["Ga", 0.0001, 0.5029, 0.612], ["Ga", 0.1644, 0.833, 0.6149], ["Ga", 0.9947, 0.9939, 0.6136], ["Ga", 0.1667, 0.3361, 0.604], ["Ga", 0.3311, 0.671, 0.6086], ["Ga", 0.3342, 0.1716, 0.6146], ["Ga", 0.4986, 0.503, 0.613], ["Ga", 0.6594, 0.8291, 0.6156], ["Ga", 0.5034, 0.0036, 0.6137], ["Ga", 0.6639, 0.3382, 0.6112], ["Ga", 0.8362, 0.6651, 0.6166], ["Ga", 0.8311, 0.1712, 0.6143], ["N", 0.1635, 0.6694, 0.5974], ["N", 0.3333, 0.0032, 0.6008], ["N", 0.1645, 0.1662, 0.5993], ["N", 0.334, 0.5025, 0.5971], ["N", 0.5019, 0.8368, 0.5982], ["N", 0.4945, 0.3362, 0.5981], ["N", 0.668, 0.6684, 0.6007], ["N", 0.8275, 0.9992, 0.6008], ["N", 0.6672, 0.1718, 0.5986], ["N", 0.8342, 0.5018, 0.5983], ["N", 0.9996, 0.8317, 0.5991], ["N", 0.998, 0.3336, 0.5982], ["Ga", 0.1653, 0.6677, 0.5557], ["Ga", 0.3332, 0.9998, 0.5575], ["Ga", 0.1666, 0.164, 0.5558], ["Ga", 0.3358, 0.5018, 0.5546], ["Ga", 0.5022, 0.8354, 0.5561], ["Ga", 0.499, 0.3335, 0.5561], ["Ga", 0.6683, 0.6678, 0.5575], ["Ga", 0.8318, 0.9993, 0.5575], ["Ga", 0.6665, 0.1673, 0.5564], ["Ga", 0.8334, 0.5013, 0.5564], ["Ga", 0.9998, 0.8318, 0.557], ["Ga", 0.997, 0.3331, 0.5553], ["N", 0.0, 0.5, 0.5421], ["N", 0.1667, 0.8333, 0.5421], ["N", 0.0, 0.0, 0.5421], ["N", 0.1667, 0.3333, 0.5421], ["N", 0.3333, 0.6667, 0.5421], ["N", 0.3333, 0.1667, 0.5421], ["N", 0.5, 0.5, 0.5421], ["N", 0.6667, 0.8333, 0.5421], ["N", 0.5, 0.0, 0.5421], ["N", 0.6667, 0.3333, 0.5421], ["N", 0.8333, 0.6667, 0.5421], ["N", 0.8333, 0.1667, 0.5421], ["Ga", 0.0, 0.5, 0.4994], ["Ga", 0.1667, 0.8333, 0.4994], ["Ga", 0.0, 0.0, 0.4994], ["Ga", 0.1667, 0.3333, 0.4994], ["Ga", 0.3333, 0.6667, 0.4994], ["Ga", 0.3333, 0.1667, 0.4994], ["Ga", 0.5, 0.5, 0.4994], ["Ga", 0.6667, 0.8333, 0.4994], ["Ga", 0.5, 0.0, 0.4994], ["Ga", 0.6667, 0.3333, 0.4994], ["Ga", 0.8333, 0.6667, 0.4994], ["Ga", 0.8333, 0.1667, 0.4994], ["N", 0.1667, 0.6667, 0.4854], ["N", 0.3333, 1.0, 0.4854], ["N", 0.1667, 0.1667, 0.4854], ["N", 0.3333, 0.5, 0.4854], ["N", 0.5, 0.8333, 0.4854], ["N", 0.5, 0.3333, 0.4854], ["N", 0.6667, 0.6667, 0.4854], ["N", 0.8333, 1.0, 0.4854], ["N", 0.6667, 0.1667, 0.4854], ["N", 0.8333, 0.5, 0.4854], ["N", 0.0, 0.8333, 0.4854], ["N", 1.0, 0.3333, 0.4854], ["Ga", 0.1667, 0.6667, 0.4427], ["Ga", 0.3333, 1.0, 0.4427], ["Ga", 0.1667, 0.1667, 0.4427], ["Ga", 0.3333, 0.5, 0.4427], ["Ga", 0.5, 0.8333, 0.4427], ["Ga", 0.5, 0.3333, 0.4427], ["Ga", 0.6667, 0.6667, 0.4427], ["Ga", 0.8333, 1.0, 0.4427], ["Ga", 0.6667, 0.1667, 0.4427], ["Ga", 0.8333, 0.5, 0.4427], ["Ga", 0.0, 0.8333, 0.4427], ["Ga", 1.0, 0.3333, 0.4427], ["N", 0.0, 0.5, 0.4287], ["N", 0.1667, 0.8333, 0.4287], ["N", 0.0, 0.0, 0.4287], ["N", 0.1667, 0.3333, 0.4287], ["N", 0.3333, 0.6667, 0.4287], ["N", 0.3333, 0.1667, 0.4287], ["N", 0.5, 0.5, 0.4287], ["N", 0.6667, 0.8333, 0.4287], ["N", 0.5, 0.0, 0.4287], ["N", 0.6667, 0.3333, 0.4287], ["N", 0.8333, 0.6667, 0.4287], ["N", 0.8333, 0.1667, 0.4287], ["Ga", 0.0, 0.5, 0.3859], ["Ga", 0.1667, 0.8333, 0.3859], ["Ga", 0.0, 0.0, 0.3859], ["Ga", 0.1667, 0.3333, 0.3859], ["Ga", 0.3333, 0.6667, 0.3859], ["Ga", 0.3333, 0.1667, 0.3859], ["Ga", 0.5, 0.5, 0.3859], ["Ga", 0.6667, 0.8333, 0.3859], ["Ga", 0.5, 0.0, 0.3859], ["Ga", 0.6667, 0.3333, 0.3859], ["Ga", 0.8333, 0.6667, 0.3859], ["Ga", 0.8333, 0.1667, 0.3859], ["N", 0.1667, 0.6667, 0.372], ["N", 0.3333, 1.0, 0.372], ["N", 0.1667, 0.1667, 0.372], ["N", 0.3333, 0.5, 0.372], ["N", 0.5, 0.8333, 0.372], ["N", 0.5, 0.3333, 0.372], ["N", 0.6667, 0.6667, 0.372], ["N", 0.8333, 1.0, 0.372], ["N", 0.6667, 0.1667, 0.372], ["N", 0.8333, 0.5, 0.372], ["N", 0.0, 0.8333, 0.372], ["N", 1.0, 0.3333, 0.372], ["H", 0.3333, 1.0, 0.3497], ["H", 0.1667, 0.1667, 0.3497], ["H", 0.3333, 0.5, 0.3497], ["H", 0.5, 0.8333, 0.3497], ["H", 0.6667, 0.6667, 0.3497], ["H", 0.6667, 0.1667, 0.3497], ["H", 0.8333, 0.5, 0.3497], ["H", 0.0, 0.8333, 0.3497], ["H", 1.0, 0.3333, 0.3497], ["Ga", 0.9973, 0.4965, 0.0003], ["Ga", 0.1688, 0.8336, 0.9989], ["Ga", 0.0001, 0.9959, 0.0014], ["Ga", 0.1675, 0.3318, 0.0072], ["Ga", 0.337, 0.6674, 0.0002], ["Ga", 0.332, 0.1627, 0.9962], ["Ga", 0.5021, 0.4977, 0.9989], ["Ga", 0.6693, 0.8353, 0.0012], ["Ga", 0.5014, 0.9995, 0.9984], ["Ga", 0.6656, 0.3298, 0.9989], ["Ga", 0.8347, 0.6639, 0.0005], ["Ga", 0.8325, 0.162, 0.0025], ["N", 0.1663, 0.6648, 0.0133], ["N", 0.3332, 0.9999, 0.0131], ["N", 0.1689, 0.165, 0.014], ["N", 0.336, 0.4989, 0.0139], ["N", 0.5026, 0.8343, 0.0146], ["N", 0.4975, 0.3284, 0.0126], ["N", 0.6676, 0.665, 0.0141], ["N", 0.8371, 0.9994, 0.0158], ["N", 0.6665, 0.1651, 0.0142], ["N", 0.8306, 0.4961, 0.0143], ["N", 0.002, 0.8302, 0.0141], ["N", 0.0009, 0.3323, 0.015], ["Ga", 0.1666, 0.6671, 0.0561], ["Ga", 0.3335, 0.0002, 0.0557], ["Ga", 0.1678, 0.1648, 0.0571], ["Ga", 0.3359, 0.502, 0.0572], ["Ga", 0.5009, 0.8347, 0.0566], ["Ga", 0.4994, 0.3321, 0.0555], ["Ga", 0.6671, 0.6666, 0.0564], ["Ga", 0.8336, 0.9995, 0.0575], ["Ga", 0.6653, 0.1662, 0.0565], ["Ga", 0.832, 0.4992, 0.0566], ["Ga", 0.0005, 0.8322, 0.0566], ["Ga", 0.9988, 0.3336, 0.0578], ["N", 0.0, 0.5, 0.0707], ["N", 0.1667, 0.8333, 0.0707], ["N", 0.0, 0.0, 0.0707], ["N", 0.1667, 0.3333, 0.0707], ["N", 0.3333, 0.6667, 0.0707], ["N", 0.3333, 0.1667, 0.0707], ["N", 0.5, 0.5, 0.0707], ["N", 0.6667, 0.8333, 0.0707], ["N", 0.5, 0.0, 0.0707], ["N", 0.6667, 0.3333, 0.0707], ["N", 0.8333, 0.6667, 0.0707], ["N", 0.8333, 0.1667, 0.0707], ["Ga", 0.0, 0.5, 0.1135], ["Ga", 0.1667, 0.8333, 0.1135], ["Ga", 0.0, 0.0, 0.1135], ["Ga", 0.1667, 0.3333, 0.1135], ["Ga", 0.3333, 0.6667, 0.1135], ["Ga", 0.3333, 0.1667, 0.1135], ["Ga", 0.5, 0.5, 0.1135], ["Ga", 0.6667, 0.8333, 0.1135], ["Ga", 0.5, 0.0, 0.1135], ["Ga", 0.6667, 0.3333, 0.1135], ["Ga", 0.8333, 0.6667, 0.1135], ["Ga", 0.8333, 0.1667, 0.1135], ["N", 0.1667, 0.6667, 0.1274], ["N", 0.3333, 1.0, 0.1274], ["N", 0.1667, 0.1667, 0.1274], ["N", 0.3333, 0.5, 0.1274], ["N", 0.5, 0.8333, 0.1274], ["N", 0.5, 0.3333, 0.1274], ["N", 0.6667, 0.6667, 0.1274], ["N", 0.8333, 1.0, 0.1274], ["N", 0.6667, 0.1667, 0.1274], ["N", 0.8333, 0.5, 0.1274], ["N", 0.0, 0.8333, 0.1274], ["N", 1.0, 0.3333, 0.1274], ["Ga", 0.1667, 0.6667, 0.1702], ["Ga", 0.3333, 1.0, 0.1702], ["Ga", 0.1667, 0.1667, 0.1702], ["Ga", 0.3333, 0.5, 0.1702], ["Ga", 0.5, 0.8333, 0.1702], ["Ga", 0.5, 0.3333, 0.1702], ["Ga", 0.6667, 0.6667, 0.1702], ["Ga", 0.8333, 1.0, 0.1702], ["Ga", 0.6667, 0.1667, 0.1702], ["Ga", 0.8333, 0.5, 0.1702], ["Ga", 0.0, 0.8333, 0.1702], ["Ga", 1.0, 0.3333, 0.1702], ["N", 0.0, 0.5, 0.1842], ["N", 0.1667, 0.8333, 0.1842], ["N", 0.0, 0.0, 0.1842], ["N", 0.1667, 0.3333, 0.1842], ["N", 0.3333, 0.6667, 0.1842], ["N", 0.3333, 0.1667, 0.1842], ["N", 0.5, 0.5, 0.1842], ["N", 0.6667, 0.8333, 0.1842], ["N", 0.5, 0.0, 0.1842], ["N", 0.6667, 0.3333, 0.1842], ["N", 0.8333, 0.6667, 0.1842], ["N", 0.8333, 0.1667, 0.1842], ["Ga", 0.0, 0.5, 0.2269], ["Ga", 0.1667, 0.8333, 0.2269], ["Ga", 0.0, 0.0, 0.2269], ["Ga", 0.1667, 0.3333, 0.2269], ["Ga", 0.3333, 0.6667, 0.2269], ["Ga", 0.3333, 0.1667, 0.2269], ["Ga", 0.5, 0.5, 0.2269], ["Ga", 0.6667, 0.8333, 0.2269], ["Ga", 0.5, 0.0, 0.2269], ["Ga", 0.6667, 0.3333, 0.2269], ["Ga", 0.8333, 0.6667, 0.2269], ["Ga", 0.8333, 0.1667, 0.2269], ["N", 0.1667, 0.6667, 0.2409], ["N", 0.3333, 1.0, 0.2409], ["N", 0.1667, 0.1667, 0.2409], ["N", 0.3333, 0.5, 0.2409], ["N", 0.5, 0.8333, 0.2409], ["N", 0.5, 0.3333, 0.2409], ["N", 0.6667, 0.6667, 0.2409], ["N", 0.8333, 1.0, 0.2409], ["N", 0.6667, 0.1667, 0.2409], ["N", 0.8333, 0.5, 0.2409], ["N", 0.0, 0.8333, 0.2409], ["N", 1.0, 0.3333, 0.2409], ["H", 0.3333, 1.0, 0.2632], ["H", 0.1667, 0.1667, 0.2632], ["H", 0.3333, 0.5, 0.2632], ["H", 0.5, 0.8333, 0.2632], ["H", 0.6667, 0.6667, 0.2632], ["H", 0.6667, 0.1667, 0.2632], ["H", 0.8333, 0.5, 0.2632], ["H", 0.0, 0.8333, 0.2632], ["H", 1.0, 0.3333, 0.2632], ["O", 0.8427, 0.1592, 0.9627], ["O", 0.6274, 0.8156, 0.6576], ["O", 0.4866, 0.9876, 0.9591], ["O", 0.2755, 0.486, 0.8239], ["O", 0.8163, 0.3202, 0.7314], ["O", 0.7685, 0.6782, 0.8182], ["O", 0.7071, 0.8492, 0.9622], ["La", 0.3308, 0.9692, 0.8445], ["Hf", 0.7144, 0.0873, 0.8111], ["O", 0.6484, 0.3724, 0.6491], ["La", 0.4964, 0.2961, 0.9215], ["La", 0.4193, 0.8339, 0.7481], ["Hf", 0.9883, 0.0847, 0.8132], ["O", 0.3107, 0.0549, 0.8996], ["O", 0.2206, 0.7159, 0.8407], ["O", 0.1873, 0.5544, 0.756], ["O", 0.3727, 0.359, 0.7104], ["O", 0.6592, 0.5268, 0.7035], ["O", 0.017, 0.9212, 0.8047], ["O", 0.0131, 0.4989, 0.6516], ["O", 0.0208, 0.3861, 0.8666], ["Hf", 0.5533, 0.5034, 0.742], ["O", 0.3911, 0.7429, 0.7931], ["La", 0.8643, 0.1082, 0.7442], ["O", 0.1693, 0.8311, 0.9574], ["O", 0.8212, 0.5172, 0.8548], ["O", 0.6303, 0.0831, 0.7728], ["La", 0.5357, 0.6582, 0.8131], ["Hf", 0.6993, 0.0132, 0.6761], ["O", 0.6335, 0.0334, 0.7146], ["Hf", 0.167, 0.6487, 0.6763], ["O", 0.0474, 0.0776, 0.9087], ["O", 0.2302, 0.502, 0.6917], ["O", 0.5109, 0.4312, 0.8207], ["O", 0.9955, 0.5259, 0.7944], ["O", 0.8332, 0.1872, 0.6544], ["O", 0.3113, 0.153, 0.9561], ["Hf", 0.8736, 0.0182, 0.9364], ["La", 0.6523, 0.9476, 0.8793], ["Hf", 0.3122, 0.3039, 0.8108], ["Hf", 0.1996, 0.5983, 0.8058], ["O", 0.1798, 0.8175, 0.6548], ["O", 0.3404, 0.1986, 0.655], ["O", 0.6049, 0.7387, 0.8599], ["O", 0.0084, 0.9902, 0.6524], ["O", 0.5896, 0.3542, 0.7598], ["O", 0.1745, 0.6676, 0.9148], ["O", 0.3998, 0.0373, 0.7384], ["La", 0.9203, 0.8236, 0.6919], ["O", 0.4706, 0.5108, 0.6534], ["O", 0.0842, 0.2603, 0.7263], ["Hf", 0.0561, 0.2281, 0.8787], ["O", 0.6618, 0.3095, 0.9586], ["O", 0.8616, 0.0123, 0.6962], ["O", 0.6406, 0.6745, 0.7657], ["Hf", 0.1547, 0.9934, 0.9274], ["O", 0.6544, 0.5468, 0.9063], ["Hf", 0.6067, 0.2013, 0.74], ["La", 0.3596, 0.0105, 0.686], ["O", 0.856, 0.6637, 0.6555], ["O", 0.3204, 0.6599, 0.6474], ["O", 0.7683, 0.8472, 0.9108], ["O", 0.1488, 0.2011, 0.8425], ["La", 0.8014, 0.7092, 0.8683], ["O", 0.5223, 0.5061, 0.9592], ["O", 0.9667, 0.4721, 0.9611], ["La", 0.1875, 0.0199, 0.7597], ["O", 0.8415, 0.661, 0.9596], ["O", 0.8662, 0.0784, 0.8493], ["O", 0.938, 0.9222, 0.7461], ["O", 0.8595, 0.6298, 0.7622], ["O", 0.9103, 0.1967, 0.7937], ["Hf", 0.0026, 0.6433, 0.9319], ["O", 0.0101, 0.8026, 0.9092], ["O", 0.1733, 0.792, 0.7619], ["O", 0.5605, 0.2407, 0.6991], ["Hf", 0.5065, 0.3713, 0.678], ["O", 0.0229, 0.6219, 0.7073], ["La", 0.8205, 0.4204, 0.6848], ["Hf", 0.6835, 0.6689, 0.9396], ["O", 0.4623, 0.6275, 0.7225], ["O", 0.5439, 0.9803, 0.8386], ["Hf", 0.4393, 0.6483, 0.6794], ["O", 0.7699, 0.9294, 0.7967], ["Hf", 0.2526, 0.4414, 0.7343], ["La", 0.2693, 0.5836, 0.8784], ["O", 0.0119, 0.9986, 0.9616], ["O", 0.3516, 0.6738, 0.9611], ["Hf", 0.8279, 0.3588, 0.869], ["O", 0.4399, 0.8157, 0.9011], ["O", 0.3343, 0.1271, 0.8125], ["O", 0.8685, 0.1678, 0.9084], ["O", 0.7367, 0.2609, 0.8314], ["Hf", 0.0229, 0.6046, 0.7534], ["La", 0.7381, 0.4576, 0.8052], ["Hf", 0.8111, 0.2959, 0.9358], ["O", 0.8928, 0.4685, 0.9095], ["Hf", 0.3501, 0.8171, 0.9374], ["O", 0.3735, 0.4295, 0.768], ["Hf", 0.8436, 0.7929, 0.78], ["La", 0.124, 0.1828, 0.6823], ["O", 0.3562, 0.7837, 0.6972], ["O", 0.6697, 0.2401, 0.9005], ["O", 0.2326, 0.3735, 0.8945], ["O", 0.5332, 0.0132, 0.6529], ["O", 0.1466, 0.1878, 0.7835], ["O", 0.1562, 0.0131, 0.7049]]}, "definitions": "The barrier for holes is the channel's valence edge less the insulator's, and that for electrons is the insulator's conduction edge less the channel's. By our own rule, the glass's valence edge passes over one filled level for every 20 anions, which in oxides usually puts it 0.2 to 0.7 eV under the highest, and with nitrogen can put it further. Its conduction edge passes over up to as many empty levels that are spread over fewer than ten atoms.", "run_times": ["r²SCAN and HSE06 on the channel's crystal (4 atoms): 11 s on 16 vCPUs (Intel Xeon).", "melt, quench and vibrations of the glass with PET-MAD, 6 runs (98 atoms): 1,473 to 1,861 s each on 4 vCPUs (AMD EPYC).", "r²SCAN relaxation of the glass in the DFT code, 6 runs (98 atoms): 194 to 507 s each on 16 vCPUs (AMD EPYC, Intel Xeon).", "levels of the glass in the DFT code, once with HSE06 and twice with dielectric-dependent PBE0, 6 runs (98 atoms): 481 to 1,260 s each on 16 vCPUs (AMD EPYC, Intel Xeon).", "melt and quench of the insulator on the channel with PET-MAD, 10 runs (275 atoms): 713 to 2,012 s each on 16 vCPUs (AMD EPYC, Intel Xeon).", "r²SCAN relaxation of the stack in the DFT code, 10 runs (365 atoms): 446 to 1,000 s each on 16 vCPUs (AMD EPYC, Intel Xeon)."]}